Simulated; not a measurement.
{"formula": "CaCrP2O7", "space_group": "P-1", "property": "magnetic ordering temperature, exchange couplings and magnons", "method": {"name": "r²SCAN+U (U = 1 eV on Cr) fit to collinear orders' energies, with a classical Monte Carlo", "program": "The DFT code and UppASD 6.0.2", "known_error": "On oxides and fluorides with a U it was mostly too low, and came within a quarter of the measured ordering temperature for 7 of 9 in our first test but only 1 of 11 in a second, where it gave 0.1 to 2 times the measured one, and it was far too high for a ferromagnetic iodide."}, "notes": ["The couplings are from the energies of collinear orders, with the relaxed crystal held. 16 runs were made, in cells of up to 44 atoms. The k-meshes have 24 to 48 points.", "The magnons are from linear spin-wave theory without anisotropy.", "The Curie–Weiss temperature is much rougher than an ordering temperature, and can have the wrong sign where couplings compete.", "A coupling's neighbours are the number of such pairs that an atom of its first site has, on average.", "With the same couplings, quantum spins S would have mean-field and Curie–Weiss temperatures (S + 1)/S times as large as these classical ones.", "With a U the couplings and magnons may still be too strong. Classical spins order too low, which can hide that in the temperature.", "The remaining notes are on the crystal's structure and ground state.", "In our tests on oxides, the gap in r²SCAN with a U missed measured ones by 0.5 eV on average, and was about as often too wide as too narrow.", "r²SCAN+U can choose the wrong magnetic order, or give one to a crystal that really has none."], "structure": {"cell": {"a": 6.239, "b": 6.467, "c": 7.06, "alpha": 82.68, "beta": 88.43, "gamma": 68.1}, "sites": [["Ca", "2i", 0.2151, 0.2638, 0.3826], ["Cr", "2i", 0.231, 0.8853, 0.8359], ["P", "2i", 0.2639, 0.7747, 0.374], ["P", "2i", 0.332, 0.3491, 0.8821], ["O", "2i", 0.103, 0.9881, 0.2536], ["O", "2i", 0.1459, 0.6206, 0.4586], ["O", "2i", 0.1639, 0.591, 0.8712], ["O", "2i", 0.2476, 0.1985, 0.7831], ["O", "2i", 0.3867, 0.8497, 0.5187], ["O", "2i", 0.4257, 0.2486, 0.0851], ["O", "2i", 0.4479, 0.6308, 0.2345]], "relaxed_in": "r²SCAN+U (U = 1 eV on Cr)", "starting_structure": "a measured one from the Crystallography Open Database"}, "values": {"neel_temperature_K": 7.1, "mean_field_temperature_K": 41, "curie_weiss_temperature_K": -31, "model_keeps_the_order": true, "magnon_bandwidth_meV": 3.9, "fastest_magnon_speed_km_per_s": 1.3, "slowest_magnon_speed_km_per_s": 0.53, "mean_spins_with_what_they_induce_μB": {"Cr": 4.0}, "chief_couplings": [{"pair": "Cr–Cr", "distance_Å": 3.63, "neighbours": 1, "spins": "opposed", "J_meV": -9.1}, {"pair": "Cr–Cr", "distance_Å": 4.88, "neighbours": 1, "spins": "opposed", "J_meV": -0.17}, {"pair": "Cr–Cr", "distance_Å": 5.36, "neighbours": 1, "spins": "parallel", "J_meV": 0.6}, {"pair": "Cr–Cr", "distance_Å": 6.47, "neighbours": 2, "spins": "parallel", "J_meV": 0.33}]}, "ground_state": {"method": "r²SCAN+U", "program": "dft", "energy_above_hull_meV_per_atom": 15, "magnetic_order": "antiferromagnetic"}, "notes_on_the_results": {"notes": ["They are fitted to E = −Σ J e·e over pairs of unit vectors, so a positive J favours parallel spins. There are 7 couplings, out to 6.5 Å, which take in those of longer bonds. Of the couplings, 3 are too small to tell from none, and taken as none. The fit misses the energies by 0.02 meV per spin, where those energies span 11 meV per spin.", "All of one atom's couplings add up to: Cr +10.5 meV. In such a sum each counts as positive where it favours this order. In the model, parallel spins lie 9.3 meV per spin above this order, with the structure held.", "In the model this order is stable against every small turn, so no spiral, canting or other order lies lower."]}, "run_times": {"this_property": ["r²SCAN+U single point, 16 runs (spin-polarised): from 16 s to 46 s (both of those: 44 atoms, 24 k-points) on 16 vCPUs, summing to 8.0 min.", "UppASD, classical Heisenberg Monte Carlo temperature scan with the model's ground state and spin waves (4 spins and 10 couplings per cell, supercells of some thousands of spins): 18 s on 16 vCPUs (AMD EPYC).", "Together these used 2.2 vCPU-hours."]}}